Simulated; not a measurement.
{"formula": "BaSe", "space_group": "Fm-3m", "property": "relaxed structure and ground state", "method": {"name": "r²SCAN", "program": "dft", "in_general": "The crystal is relaxed with density functional theory in a plane-wave PAW code, using r²SCAN, a meta-GGA functional, with spin. DFT starts from a learned potential's guess (PET-MAD or PET-OMat) where that lies near the starting structure, and from the starting structure too where the guess goes far. A few collinear magnetic orders are tried wherever a moment survives, and the relaxation keeps the starting symmetry unless such an order lowers it. All this is at 0 K, for perfectly ordered crystals, without zero-point energy, spin–orbit coupling, a Hubbard U or long-range dispersion forces."}, "values": {"volume_Å3_per_atom": 36.71, "density_g_per_cm3": 4.89, "formation_energy_eV_per_atom": -2.389, "cohesive_energy_eV_per_atom": 4.67, "band_gap_eV": 2.39, "least_direct_gap_eV": 2.59, "magnetic_order": "none"}, "structure": {"cell": {"a": 6.647}, "sites": [["Ba", "4a", 0, 0, 0], ["Se", "4b", 0.5, 0.5, 0.5]], "relaxed_in": "r²SCAN", "starting_structure": "a measured one from the Crystallography Open Database", "before_relaxation": {"space_group": "Fm-3m", "cell": {"a": 6.6}, "sites": [["Ba", "4a", 0, 0, 0], ["Se", "4b", 0.5, 0.5, 0.5]]}}, "measured": ["Measured at an unlisted temperature: a = 6.600 Å (Wyckoff, Crystal Structures, volume 1, 1963; COD 9008601). The relaxed volume is 2.1% larger."], "notes_on_the_results": {"notes": ["Relaxed BaSe: space group Fm-3m, 2 atoms in the primitive cell, 36.71 Å³ per atom, 4.89 g/cm³", "Neighbours: Ba has 6 Se at 3.32 Å [BaSe₆ octahedron]. Se has 6 Ba at 3.32 Å.", "Formation energy: −2.389 eV per atom, from bcc Ba (space group Im-3m) and trigonal Se (space group P3_121).", "Magnetism: no moments survive from a start with parallel spins.", "Band gap (r²SCAN): 2.39 eV, indirect, from Γ to X. The least direct gap is 2.59 eV, at X."]}, "run_times": {"this_calculation": ["r²SCAN single point (2 atoms, 5×5×5 k-mesh, spin-polarised): 3 s on 4 vCPUs (Intel Xeon).", "r²SCAN relaxation, 2 runs (2 atoms): 4 s (5×5×5 k-mesh, 4 steps) and 4 s (8×8×8 k-mesh, 3 steps) on 4 vCPUs (Intel Xeon).", "r²SCAN single point with band energies, 3 runs (2 atoms, 5×5×5 k-mesh): from 1 s (bands at 47 k-points) to 3 s (bands at 12 k-points) on 4 vCPUs (Intel Xeon), summing to 6 s.", "Together these used 68 vCPU-seconds."]}}